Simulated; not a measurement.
{"formula": "LaMnGeO5", "space_group": "P-1", "property": "electronic permittivity and Born charges", "method": {"name": "HSE06 perturbation theory, with the ions held, on the structure from r²SCAN+U (U = 1.7 eV on Mn), in its magnetic order", "program": "dft", "known_error": "In our tests of HSE06 on 15 magnetic insulators, beside four in which it gave no value or didn't finish, the electronic permittivity was typically 6% from the measured one, and no crystal's mean error was much over 10%, except in two compounds of Eu, whose values were 20 and 51% too high."}, "notes": ["The indices and the reflectance, at normal incidence, hold well below the gap and above the vibrations, and the polarisability is by Clausius and Mossotti's relation. A single permittivity is a mean over directions, and the single index and the reflectance follow from the mean electronic permittivity. The principal indices are listed lowest first, and the birefringence is their spread.", "Tensors have x along a and y in the plane of a and b, and a Born tensor is that of the atom at its site's listed position, with a row for each direction of the field. An element's sites are numbered in the structure's order.", "The structure's stability wasn't tested in HSE06.", "The remaining notes are on the crystal's structure and ground state.", "In our tests on oxides, the gap in r²SCAN with a U missed measured ones by 0.5 eV on average, and was about as often too wide as too narrow.", "r²SCAN+U can choose the wrong magnetic order, or give one to a crystal that really has none."], "caution": "Some of these results are doubtful; see the notes after them.", "structure": {"cell": {"a": 5.725, "b": 5.745, "c": 6.999, "alpha": 105.99, "beta": 99.37, "gamma": 107.07}, "sites": [["La", "2i", 0.3493, 0.6896, 0.2228], ["Mn", "1a", 0, 0, 0], ["Mn", "1b", 0, 0, 0.5], ["Ge", "2i", 0.301, 0.6635, 0.7342], ["O", "2i", 0.0645, 0.6758, 0.8672], ["O", "2i", 0.0614, 0.9145, 0.2384], ["O", "2i", 0.2612, 0.3521, 0.5754], ["O", "2i", 0.3218, 0.8691, 0.5907], ["O", "2i", 0.426, 0.2585, 0.0659]], "relaxed_in": "r²SCAN+U (U = 1.7 eV on Mn)", "starting_structure": "a calculated one from the Open Quantum Materials Database"}, "values": {"electronic_permittivity": 4.1, "refractive_index": 2.02, "principal_refractive_indices": [1.934, 2.018, 2.118], "birefringence": 0.184, "reflectance_below_the_gap": 0.115, "electronic_polarisability_Å3_per_formula_unit": 12.4, "electronic_permittivity_tensor": [[3.88, -0.12, -0.15], [-0.12, 4.0, -0.15], [-0.15, -0.15, 4.42]], "born_charges_e": [{"site": "La", "mean": 4.12, "tensor": [[4.53, -0.33, 0.1], [-0.2, 3.98, 0.19], [-0.02, 0.18, 3.86]]}, {"site": "Mn1", "mean": 3.58, "tensor": [[2.89, -0.25, -0.05], [-0.26, 3.65, -0.69], [0.41, -1.0, 4.2]]}, {"site": "Mn2", "mean": 3.64, "tensor": [[3.05, 0.36, -0.64], [0.58, 3.26, -0.19], [-0.65, 0.5, 4.61]]}, {"site": "Ge", "mean": 3.35, "tensor": [[3.24, -0.1, -0.06], [-0.43, 3.48, 0.07], [-0.26, -0.25, 3.34]]}, {"site": "O1", "mean": -2.17, "tensor": [[-2.62, 0.02, 0.41], [0.02, -2.03, -0.33], [0.36, -0.27, -1.86]]}, {"site": "O2", "mean": -2.51, "tensor": [[-2.09, 0.38, 0.46], [0.33, -1.78, 0.93], [0.43, 0.95, -3.67]]}, {"site": "O3", "mean": -2.09, "tensor": [[-1.87, 0, -0.35], [0.08, -2.7, -0.52], [-0.26, -0.58, -1.69]]}, {"site": "O4", "mean": -2.18, "tensor": [[-1.76, -0.01, -0.09], [0.06, -2.48, 0.27], [-0.07, 0.23, -2.3]]}, {"site": "O5", "mean": -2.13, "tensor": [[-2.4, -0.02, -0.13], [-0.03, -1.92, -0.18], [-0.05, 0, -2.08]]}]}, "ground_state": {"method": "r²SCAN+U", "program": "dft", "energy_above_hull_meV_per_atom": 0, "magnetic_order": "antiferromagnetic"}, "notes_on_the_results": {"notes": ["Where the gap without exact exchange is narrow or closed, as it is here, HSE06's electronic permittivity can be far off."]}, "run_times": {"this_property": ["HSE06 single point (32 atoms, 18 k-points, spin-polarised): 6.0 min on 16 vCPUs (AMD EPYC).", "HSE06 DFPT permittivity and Born charges with their ground state (32 atoms, 18 k-points, further k-points of its own for the field's response, spin-polarised): 20 min on 32 vCPUs (Intel Xeon).", "Together these used 12 vCPU-hours."]}}